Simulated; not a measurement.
{"material": "ZrN on diamond(110)", "family": "contacts to diamond", "design": {"semiconductor": "diamond", "face": "(110)", "contact": "ZrN", "termination": null}, "name": "ZrN on diamond(110)", "semiconductor": "diamond", "semiconductor_face": "(110)", "contact": "ZrN", "contact_structure": "rock salt", "contact_space_group": "Fm-3m", "spin": "none, so any magnetic order is left out", "terminating_element": null, "segregated_element": null, "method": "Periodic cells of alternating semiconductor and contact, each with two interfaces and its own orientation of the contact, which takes the strain. The learned potential PET-MAD chose each cell's endings and arrangement. Our DFT code then relaxed all but the semiconductor's middle in r²SCAN (PAW, 480 eV). A barrier joins r²SCAN's Fermi level to the bulk's HSE06 band edges through the electrostatic potential in that middle, with spin–orbit coupling in the valence edge. It and the interface energy are means of the cell's two interfaces. The interface energy is against the bulk semiconductor and the strained contact, whose strain energy is the learned potential's, at the chemical potentials given, which are in the middle of any range that is left free, and against the pure element for any added atoms. That with no reservoir has each cell at the potentials that favour it least, of those that the two crystals allow. A relaxation has settled once its forces are under 0.12 eV/Å and the next step promises under 0.03 eV, or once they are under 0.35 eV/Å and two steps have gained under 0.03 eV.", "check_against_measurements": {"summary": "This method failed its comparison with measurements on such contacts. Against published hole barriers of 38 contacts on bare or terminated diamond, it was 0.62 eV off (root mean square), and 0.31 eV too high on average. The difference between two contacts or terminations was 0.66 eV off, which ties with the 0.67 eV of predicting none. Compounds and interface energies are unchecked. That comparison came before terminated faces were made to keep their order, and a rerun of most of those cases was no better. The calculated gap is 5.30 eV, against a measured 5.47 (as quoted by Baumann and Nemanich, Journal of Applied Physics 83, 2072, 1998). So these values are this method's, and aren't known to be a real contact's.", "properties": {}}, "notes": ["with one cell, the barrier is that of the arrangement found, and another search could give a different one", "every interface is clean and at 0 K; the search lets the outer 3 to 4 Å of each crystal mix, which for a reactive metal can take up most or all of the contact, as that may be only 11 Å thick", "the search is short and can miss the lowest arrangement, and the barriers have no image lowering or band bending", "the k-mesh is shifted to leave out the zone's centre, so states at a band's very edge aren't sampled; a negative barrier means that the Fermi level lies in the band, and its size is rough", "VASP supplied the band edges' small steps from the k-mesh to the true extrema, and the spin–orbit shift"], "electron_barrier_eV": 4.28, "hole_barrier_eV": 1.01, "hse06_band_gap_eV": 5.3, "interface_energy_J_per_m2": 4.33, "interface_energy_with_no_reservoir_J_per_m2": 4.33, "values_are": "means over the cells", "cells_without_a_result": 0, "barrier_standard_error_eV": 0.14, "barrier_standard_error_is": "from the 0.14 eV by which such a contact's cells usually scatter", "chemical_potentials_against_the_elements_eV": {"C": 0.0, "Zr": -1.94, "N": -1.94}, "cells": [{"contact_face": "(100)", "contact_strains_percent": [4.2, -1.8], "area_angstrom2": 53.8, "formula": "C144N30Zr30", "electron_barrier_eV": 4.28, "hole_barrier_eV": 1.01, "interface_energy_J_per_m2": 4.33, "k_mesh": [4, 4, 1], "largest_force_eV_per_angstrom": 0.319, "relaxation_settled": true, "thickest_mixed_layer_angstrom": 0.0, "contact_atoms": 60, "contact_atoms_over_3.6_angstrom_from_the_semiconductors": 40, "structure_from_the_learned_potential": {"lattice_angstrom": [[0.0, 7.121, 0.0], [-7.553, 0.0, 0.0], [0.503, -0.362, 30.143]], "species": ["N", "N", "N", "N", "N", "Zr", "Zr", "Zr", "Zr", "Zr", "N", "N", "N", "N", "N", "Zr", "Zr", "Zr", "Zr", "Zr", "C", "C", "C", "C", "C", "C", "C", "C", "C", "C", "C", "C", "C", "C", "C", "C", "C", "C", "C", "C", "C", "C", "C", "C", "C", "C", "C", "C", "C", "C", "C", "C", "C", "C", "C", "C", "C", "C", "C", "C", "C", "C", "C", "C", "C", "C", "C", "C", "C", "C", "C", "C", "C", "C", "C", "C", "C", "C", "C", "C", "C", "C", "C", "C", "C", "C", "C", "C", "C", "C", "C", "C", "C", "C", "C", "C", "C", "C", "C", "C", "C", "C", "C", "C", "C", "C", "C", "C", "C", "C", "C", "C", "C", "C", "C", "C", "C", "C", "C", "C", "C", "C", "C", "C", "C", "C", "C", "C", "C", "C", "C", "C", "C", "C", "C", "C", "C", "C", "C", "C", "C", "C", "C", "C", "C", "C", "C", "C", "C", "C", "C", "C", "C", "C", "C", "C", "C", "C", "C", "C", "C", "C", "C", "C", "Zr", "Zr", "Zr", "Zr", "Zr", "N", "N", "N", "N", "N", "Zr", "Zr", "Zr", "Zr", "Zr", "N", "N", "N", "N", "N", "Zr", "N", "Zr", "N", "Zr", "N", "Zr", "N", "Zr", "N", "Zr", "N", "Zr", "N", "Zr", "N", "Zr", "N", "Zr", "N"], "cartesian_positions_angstrom": [[-5.908, 6.865, -11.62], [-2.873, 1.178, -11.615], [-4.39, 4.022, -11.602], [-7.415, 2.605, -11.594], [-1.367, 5.44, -11.598], [-0.614, 0.46, -11.628], [-5.141, 1.878, -11.569], [-3.642, 6.164, -11.567], [-6.644, 4.737, -11.546], [-2.138, 3.306, -11.543], [-5.104, 1.847, -9.489], [-3.676, 6.19, -9.49], [-0.616, 0.464, -9.488], [-6.611, 4.7, -9.395], [-2.164, 3.347, -9.394], [-7.398, 2.524, -9.009], [-1.391, 5.525, -9.004], [-4.394, 4.02, -8.909], [-5.982, 6.948, -8.881], [-2.811, 1.1, -8.882], [-6.318, 1.814, -6.958], [-2.489, 6.203, -6.954], [-3.762, 5.331, -6.941], [-5.052, 2.696, -6.949], [-1.302, 1.86, -6.935], [-7.511, 6.15, -6.931], [-5.034, 6.161, -6.917], [-3.785, 1.857, -6.915], [-0.03, 2.674, -6.856], [-1.231, 5.345, -6.852], [-2.542, 2.57, -6.736], [-6.271, 5.449, -6.729], [-2.523, 7.123, -5.7], [-6.292, 0.893, -5.704], [0.004, 0.024, -5.716], [-1.266, 0.88, -5.709], [-5.035, 0.019, -5.673], [-3.78, 4.458, -5.673], [-5.04, 3.558, -5.673], [-3.784, 0.871, -5.676], [-2.527, 3.601, -5.669], [-6.294, 4.417, -5.667], [-1.258, 4.442, -5.649], [-0.006, 3.57, -5.645], [-6.293, 1.776, -4.412], [-1.261, 1.774, -4.405], [-3.781, 5.352, -4.41], [-0.005, 6.245, -4.42], [-2.52, 6.239, -4.407], [-5.041, 6.238, -4.406], [-5.032, 2.673, -4.406], [-3.784, 1.769, -4.407], [-1.263, 5.348, -4.399], [-7.552, 2.669, -4.396], [-2.528, 2.663, -4.397], [-6.298, 5.353, -4.391], [0.0, 0.0, -3.147], [-1.259, 4.451, -3.147], [0.0, 3.561, -3.147], [-1.259, 0.89, -3.147], [-5.036, 0.0, -3.147], [-6.294, 4.451, -3.147], [-5.036, 3.561, -3.147], [-6.294, 0.89, -3.147], [-2.518, 0.0, -3.147], [-3.777, 4.451, -3.147], [-2.518, 3.561, -3.147], [-3.777, 0.89, -3.147], [-6.294, 1.78, -1.888], [0.0, 6.231, -1.888], [-6.294, 5.341, -1.888], [0.0, 2.67, -1.888], [-3.777, 1.78, -1.888], [-5.036, 6.231, -1.888], [-3.777, 5.341, -1.888], [-5.036, 2.67, -1.888], [-1.259, 1.78, -1.888], [-2.518, 6.231, -1.888], [-1.259, 5.341, -1.888], [-2.518, 2.67, -1.888], [-5.036, 3.561, -0.629], [-6.294, 0.89, -0.629], [-5.036, 0.0, -0.629], [-6.294, 4.451, -0.629], [-2.518, 3.561, -0.629], [-3.777, 0.89, -0.629], [-2.518, 0.0, -0.629], [-3.777, 4.451, -0.629], [0.0, 3.561, -0.629], [-1.259, 0.89, -0.629], [0.0, 0.0, -0.629], [-1.259, 4.451, -0.629], [-3.777, 5.341, 0.629], [-5.036, 2.67, 0.629], [-3.777, 1.78, 0.629], [-5.036, 6.231, 0.629], [-1.259, 5.341, 0.629], [-2.518, 2.67, 0.629], [-1.259, 1.78, 0.629], [-2.518, 6.231, 0.629], [-6.294, 5.341, 0.629], [-7.553, 2.67, 0.629], [-6.294, 1.78, 0.629], [-7.553, 6.231, 0.629], [-2.518, 0.0, 1.888], [-3.777, 4.451, 1.888], [-2.518, 3.561, 1.888], [-3.777, 0.89, 1.888], [0.0, 0.0, 1.888], [-1.259, 4.451, 1.888], [0.0, 3.561, 1.888], [-1.259, 0.89, 1.888], [-5.036, 0.0, 1.888], [-6.294, 4.451, 1.888], [-5.036, 3.561, 1.888], [-6.294, 0.89, 1.888], [-1.259, 1.78, 3.147], [-2.518, 6.231, 3.147], [-1.259, 5.341, 3.147], [-2.518, 2.67, 3.147], [-6.294, 1.78, 3.147], [-7.553, 6.231, 3.147], [-6.294, 5.341, 3.147], [-7.553, 2.67, 3.147], [-3.777, 1.78, 3.147], [-5.036, 6.231, 3.147], [-3.777, 5.341, 3.147], [-5.036, 2.67, 3.147], [-6.296, 4.45, 4.391], [-1.255, 4.438, 4.394], [-2.514, 3.553, 4.404], [-5.031, 0.006, 4.391], [-3.772, 4.446, 4.405], [0.005, 0.005, 4.405], [0.006, 3.552, 4.406], [-2.513, 0.004, 4.405], [-3.772, 0.89, 4.407], [-6.288, 0.891, 4.402], [-1.255, 0.893, 4.411], [-5.039, 3.558, 4.415], [-6.299, 5.35, 5.641], [-7.55, 6.225, 5.654], [-1.256, 5.374, 5.661], [-5.028, 6.187, 5.655], [-3.776, 5.335, 5.671], [-2.516, 2.652, 5.674], [-2.512, 6.23, 5.668], [-3.771, 1.797, 5.671], [-5.033, 2.672, 5.707], [0.002, 2.642, 5.688], [-6.282, 1.792, 5.69], [-1.257, 1.779, 5.698], [-1.279, 4.345, 6.728], [-5.01, 0.105, 6.709], [-7.52, 7.13, 6.851], [-6.318, 4.454, 6.85], [-2.523, 3.632, 6.911], [-3.77, 0.805, 6.906], [-0.036, 3.632, 6.916], [-6.247, 0.811, 6.915], [-3.788, 4.47, 6.939], [-2.496, 7.104, 6.937], [-1.227, 0.856, 6.947], [-5.055, 3.595, 6.959], [-4.719, 1.607, 8.867], [-1.546, 2.866, 8.87], [-3.135, 5.793, 8.902], [-0.123, 0.174, 9.003], [-6.143, 4.3, 9.002], [-5.364, 6.472, 9.38], [-0.908, 5.116, 9.38], [-6.91, 2.237, 9.477], [-2.427, 0.843, 9.478], [-3.85, 3.622, 9.479], [-0.884, 5.08, 11.531], [-5.389, 6.512, 11.532], [-2.388, 0.818, 11.553], [-3.884, 3.654, 11.558], [-6.913, 2.237, 11.616], [-0.111, 0.095, 11.576], [-6.16, 4.381, 11.584], [-3.134, 5.797, 11.581], [-1.615, 2.953, 11.602], [-4.653, 1.52, 11.598], [-4.646, 1.523, 13.943], [-0.873, 5.084, 13.869], [-3.134, 5.796, 13.938], [-6.91, 2.237, 13.9], [-1.621, 2.95, 13.951], [-5.395, 6.509, 13.866], [-0.112, 0.092, 13.941], [-3.887, 3.661, 13.898], [-6.159, 4.379, 13.943], [-2.382, 0.812, 13.895], [-5.402, 6.505, 16.179], [-1.627, 2.947, 16.266], [-3.888, 3.659, 16.191], [-0.114, 0.098, 16.232], [-2.377, 0.811, 16.188], [-6.149, 4.372, 16.262], [-0.865, 5.076, 16.186], [-4.639, 1.523, 16.236], [-6.912, 2.242, 16.189], [-3.135, 5.796, 16.233]]}, "structure_relaxed_in_r2scan": {"lattice_angstrom": [[0.0, 7.121, 0.0], [-7.553, 0.0, 0.0], [0.504, -0.347, 30.14]], "species": ["N", "N", "N", "N", "N", "Zr", "Zr", "Zr", "Zr", "Zr", "N", "N", "N", "N", "N", "Zr", "Zr", "Zr", "Zr", "Zr", "C", "C", "C", "C", "C", "C", "C", "C", "C", "C", "C", "C", "C", "C", "C", "C", "C", "C", "C", "C", "C", "C", "C", "C", "C", "C", "C", "C", "C", "C", "C", "C", "C", "C", "C", "C", "C", "C", "C", "C", "C", "C", "C", "C", "C", "C", "C", "C", "C", "C", "C", "C", "C", "C", "C", "C", "C", "C", "C", "C", "C", "C", "C", "C", "C", "C", "C", "C", "C", "C", "C", "C", "C", "C", "C", "C", "C", "C", "C", "C", "C", "C", "C", "C", "C", "C", "C", "C", "C", "C", "C", "C", "C", "C", "C", "C", "C", "C", "C", "C", "C", "C", "C", "C", "C", "C", "C", "C", "C", "C", "C", "C", "C", "C", "C", "C", "C", "C", "C", "C", "C", "C", "C", "C", "C", "C", "C", "C", "C", "C", "C", "C", "C", "C", "C", "C", "C", "C", "C", "C", "C", "C", "C", "C", "Zr", "Zr", "Zr", "Zr", "Zr", "N", "N", "N", "N", "N", "Zr", "Zr", "Zr", "Zr", "Zr", "N", "N", "N", "N", "N", "Zr", "N", "Zr", "N", "Zr", "N", "Zr", "N", "Zr", "N", "Zr", "N", "Zr", "N", "Zr", "N", "Zr", "N", "Zr", "N"], "cartesian_positions_angstrom": [[-5.912, 6.847, -11.631], [-2.888, 1.162, -11.631], [-4.399, 4.004, -11.617], [-7.426, 2.594, -11.608], [-1.375, 5.413, -11.614], [-0.617, 0.442, -11.554], [-5.143, 1.866, -11.532], [-3.666, 6.146, -11.533], [-6.66, 4.717, -11.493], [-2.138, 3.289, -11.493], [-5.13, 1.812, -9.497], [-3.667, 6.194, -9.498], [-0.625, 0.443, -9.489], [-6.578, 4.679, -9.399], [-2.224, 3.33, -9.399], [-7.317, 2.53, -8.947], [-1.48, 5.478, -8.946], [-4.398, 4.004, -8.882], [-6.004, 6.927, -8.862], [-2.796, 1.08, -8.863], [-6.316, 1.805, -6.932], [-2.483, 6.201, -6.931], [-3.745, 5.308, -6.931], [-5.054, 2.698, -6.932], [-1.304, 1.858, -6.904], [-7.498, 6.153, -6.904], [-5.03, 6.139, -6.928], [-3.77, 1.867, -6.928], [-0.03, 2.667, -6.832], [-1.215, 5.339, -6.832], [-2.529, 2.572, -6.68], [-6.274, 5.438, -6.679], [-2.506, 7.119, -5.704], [-6.294, 0.891, -5.702], [0.015, 0.024, -5.699], [-1.259, 0.861, -5.701], [-5.033, 0.021, -5.69], [-3.776, 4.451, -5.667], [-5.036, 3.553, -5.667], [-3.768, 0.865, -5.691], [-2.517, 3.612, -5.656], [-6.29, 4.396, -5.657], [-1.25, 4.45, -5.642], [-0.005, 3.561, -5.645], [-6.291, 1.779, -4.411], [-1.255, 1.771, -4.413], [-3.77, 5.344, -4.41], [0.006, 6.238, -4.412], [-2.514, 6.235, -4.411], [-5.026, 6.236, -4.411], [-5.03, 2.664, -4.408], [-3.777, 1.77, -4.412], [-1.253, 5.35, -4.396], [-7.553, 2.664, -4.396], [-2.517, 2.65, -4.393], [-6.288, 5.357, -4.394], [0.0, 0.0, -3.147], [-1.259, 4.451, -3.147], [0.0, 3.561, -3.147], [-1.259, 0.89, -3.147], [-5.036, 0.0, -3.147], [-6.294, 4.451, -3.147], [-5.036, 3.561, -3.147], [-6.294, 0.89, -3.147], [-2.518, 0.0, -3.147], [-3.777, 4.451, -3.147], [-2.518, 3.561, -3.147], [-3.777, 0.89, -3.147], [-6.294, 1.78, -1.888], [0.0, 6.231, -1.888], [-6.294, 5.341, -1.888], [0.0, 2.67, -1.888], [-3.777, 1.78, -1.888], [-5.036, 6.231, -1.888], [-3.777, 5.341, -1.888], [-5.036, 2.67, -1.888], [-1.259, 1.78, -1.888], [-2.518, 6.231, -1.888], [-1.259, 5.341, -1.888], [-2.518, 2.67, -1.888], [-5.036, 3.561, -0.629], [-6.294, 0.89, -0.629], [-5.036, 0.0, -0.629], [-6.294, 4.451, -0.629], [-2.518, 3.561, -0.629], [-3.777, 0.89, -0.629], [-2.518, 0.0, -0.629], [-3.777, 4.451, -0.629], [0.0, 3.561, -0.629], [-1.259, 0.89, -0.629], [0.0, 0.0, -0.629], [-1.259, 4.451, -0.629], [-3.777, 5.341, 0.629], [-5.036, 2.67, 0.629], [-3.777, 1.78, 0.629], [-5.036, 6.231, 0.629], [-1.259, 5.341, 0.629], [-2.518, 2.67, 0.629], [-1.259, 1.78, 0.629], [-2.518, 6.231, 0.629], [-6.294, 5.341, 0.629], [-7.553, 2.67, 0.629], [-6.294, 1.78, 0.629], [-7.553, 6.231, 0.629], [-2.518, 0.0, 1.888], [-3.777, 4.451, 1.888], [-2.518, 3.561, 1.888], [-3.777, 0.89, 1.888], [0.0, 0.0, 1.888], [-1.259, 4.451, 1.888], [0.0, 3.561, 1.888], [-1.259, 0.89, 1.888], [-5.036, 0.0, 1.888], [-6.294, 4.451, 1.888], [-5.036, 3.561, 1.888], [-6.294, 0.89, 1.888], [-1.259, 1.78, 3.147], [-2.518, 6.231, 3.147], [-1.259, 5.341, 3.147], [-2.518, 2.67, 3.147], [-6.294, 1.78, 3.147], [-7.553, 6.231, 3.147], [-6.294, 5.341, 3.147], [-7.553, 2.67, 3.147], [-3.777, 1.78, 3.147], [-5.036, 6.231, 3.147], [-3.777, 5.341, 3.147], [-5.036, 2.67, 3.147], [-6.294, 4.449, 4.401], [-1.258, 4.429, 4.391], [-2.523, 3.556, 4.408], [-5.035, 0.014, 4.395], [-3.777, 4.449, 4.409], [0.003, 0.012, 4.394], [0.005, 3.553, 4.412], [-2.518, 0.008, 4.409], [-3.777, 0.899, 4.415], [-6.29, 0.901, 4.414], [-1.26, 0.896, 4.414], [-5.034, 3.561, 4.412], [-6.302, 5.35, 5.647], [-7.548, 6.236, 5.642], [-1.256, 5.39, 5.655], [-5.029, 6.179, 5.66], [-3.772, 5.341, 5.665], [-2.514, 2.656, 5.691], [-2.51, 6.236, 5.666], [-3.776, 1.807, 5.692], [-5.04, 2.673, 5.702], [-0.005, 2.647, 5.701], [-6.286, 1.808, 5.702], [-1.255, 1.785, 5.704], [-1.269, 4.354, 6.682], [-5.016, 0.099, 6.682], [-7.506, 7.123, 6.834], [-6.324, 4.451, 6.831], [-2.513, 3.655, 6.93], [-3.773, 0.803, 6.928], [-0.044, 3.641, 6.905], [-6.238, 0.818, 6.908], [-3.796, 4.488, 6.932], [-2.487, 7.094, 6.931], [-1.222, 0.863, 6.929], [-5.055, 3.59, 6.932], [-4.743, 1.597, 8.863], [-1.534, 2.871, 8.864], [-3.141, 5.794, 8.883], [-0.219, 0.146, 8.948], [-6.057, 4.32, 8.946], [-5.318, 6.466, 9.4], [-0.962, 5.117, 9.399], [-6.913, 2.234, 9.49], [-2.411, 0.864, 9.497], [-3.874, 3.605, 9.5], [-0.881, 5.081, 11.494], [-5.403, 6.509, 11.494], [-2.397, 0.81, 11.532], [-3.874, 3.651, 11.535], [-6.924, 2.235, 11.554], [-0.115, 0.082, 11.609], [-6.166, 4.385, 11.616], [-3.142, 5.793, 11.618], [-1.629, 2.951, 11.632], [-4.652, 1.514, 11.633], [-4.68, 1.533, 13.935], [-0.896, 5.082, 13.872], [-3.137, 5.791, 13.934], [-6.909, 2.233, 13.884], [-1.594, 2.935, 13.942], [-5.38, 6.503, 13.874], [-0.107, 0.083, 13.938], [-3.89, 3.656, 13.911], [-6.186, 4.384, 13.935], [-2.405, 0.811, 13.907], [-5.443, 6.516, 16.199], [-1.656, 2.947, 16.268], [-3.899, 3.66, 16.208], [-0.127, 0.097, 16.258], [-2.356, 0.797, 16.206], [-6.14, 4.369, 16.269], [-0.851, 5.067, 16.206], [-4.632, 1.518, 16.234], [-6.931, 2.247, 16.203], [-3.147, 5.794, 16.231]]}}], "run_times": ["structure search with the learned potential PET-MAD, 2 runs (104 to 204 atoms): 786 to 1,378 s each on 16 vCPUs (AMD EPYC).", "r²SCAN relaxation in our DFT code (204 atoms): 289 s on 16 vCPUs (AMD EPYC).", "r²SCAN single point in our DFT code (204 atoms): 221 s on 16 vCPUs (AMD EPYC)."]}